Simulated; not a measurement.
{"formula": "W2Rh5Pt", "space_group": "Amm2", "property": "electric field gradients and quadrupole couplings", "method": {"name": "r²SCAN", "program": "dft", "known_error": "These runs use's own PAW data, which differ from the ground state's."}, "notes": ["The gradients are for atoms at rest. Vzz is the tensor's principal value of largest size. A site's number counts its element's sites in the structure's order.", "Spin–orbit coupling is left out, which can move the gradients at and beside W and Pt. In our tests it moved some heavy elements' by next to nothing, and Bi's in Bi₂Se₃ by over half."], "structure": {"cell": {"a": 4.365, "b": 5.506, "c": 9.479}, "sites": [["W", "2a", 0, 0, 0], ["W", "2b", 0.5, 0, 0.3277], ["Rh", "2a", 0, 0, 0.4955], ["Rh", "4d", 0, 0.246, 0.2454], ["Rh", "4e", 0.5, 0.2494, 0.5779], ["Pt", "2b", 0.5, 0, 0.83]], "relaxed_in": "r²SCAN", "starting_structure": "a calculated one from the Open Quantum Materials Database"}, "values": {"sites": {"W1": {"Vzz_1e21_V_per_m2": -6.92, "asymmetry": 0.02}, "W2": {"Vzz_1e21_V_per_m2": -7.03, "asymmetry": 0.19}, "Rh1": {"Vzz_1e21_V_per_m2": 2.2, "asymmetry": 0.37}, "Rh2": {"Vzz_1e21_V_per_m2": 2.43, "asymmetry": 0.25}, "Rh3": {"Vzz_1e21_V_per_m2": 1.52, "asymmetry": 0.64}, "Pt": {"Vzz_1e21_V_per_m2": -3.83, "asymmetry": 0.73, "Vzz_axis": "along a"}}}, "ground_state": {"method": "r²SCAN", "program": "dft", "energy_above_hull_meV_per_atom": 6, "magnetic_order": "none"}, "notes_on_the_results": {"notes": ["By Löwdin's projections in the DFT code, Pt's d orbitals hold 8.82 electrons, and dxy + dx²−y² − (dxz + dyz)/2 − dz² is +0.03, with z along the axis of Vzz. These counts move charge from anions to cations, so they compare only between sites with like neighbours, and to about 0.03 electron. A positive imbalance makes Vzz more positive, but uneven p orbitals, which aren't counted, often outweigh it.", "The gradient at Pt is what is left of large parts that cancel.", "At W1, W2, Rh1, Rh2 and Rh3, a coarser mesh of k-points may change the gradient by up to a quarter, or by 0.04 × 10²¹ V/m² where it is small.", "We haven't compared a gradient at W1, W2 and Pt with measurement, so the known error doesn't cover it."]}, "run_times": {"this_property": ["r²SCAN single point with electric field gradients (8 atoms, 3,744 k-points): 2.7 min on 4 vCPUs (Intel Xeon).", "r²SCAN single point with electric field gradients on a coarser k-mesh as a check (8 atoms, 1,728 k-points): 2.2 min on 4 vCPUs (Intel Xeon).", "r²SCAN single point (8 atoms, 768 k-points): 68 s on 4 vCPUs (AMD EPYC).", "Together these used 24 vCPU-minutes."]}}